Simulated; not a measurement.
{"formula": "Al2CS", "space_group": "I-42d", "property": "point defect", "of": {"defect": "N on C's site"}, "method": {"name": "HSE06 supercell at one k-point, with the atoms held where r²SCAN left them after a search in PBEsol, and corrected for its size", "program": "VASP 6.6.1, with our DFT code for the band gap and the permittivities, and pydefect 0.10.1 for the correction", "known_error": "Twenty donors' levels were 0.13 eV from measured ones on average, but the eight deeper than 0.1 eV were 0.3 off and the worst 1.2."}, "notes": ["Charges from +1 to −1 were calculated, in a supercell of 64 atoms whose images lie 10.0 Å apart. There, at one mean-value k-point, away from Γ, VASP relaxed ten defect structures with PBEsol, and then, with r²SCAN, the best at each charge that the defect held. A relaxation stops, often at its first step in the second functional, once it is predicted to gain under 4 meV more in the first or 8 meV in the second, and that gain is counted. One that runs out of steps may have up to 50 meV left. The size correction (after Kumagai and Oba) uses a static permittivity of 8.9 to 10.4 by axis.", "Only the nearest neighbours are listed, so longer bonds may be left out.", "The remaining notes are on the crystal's structure and ground state.", "The gap in r²SCAN is typically 20 to 30% too narrow, by our tests."], "caution": "Some of these results are doubtful; see the notes after them.", "structure": {"cell": {"a": 5.015, "c": 9.68}, "sites": [["Al", "8d", 0.1762, 0.25, 0.125], ["C", "4a", 0, 0, 0], ["S", "4b", 0, 0, 0.5]], "relaxed_in": "r²SCAN", "starting_structure": "a calculated one from the Open Quantum Materials Database"}, "values": {"host_band_gap_eV": 2.52, "stable_charges": [1, 0], "transition_levels": [{"charges": "+1/0", "above_valence_band_eV": 2.48, "below_conduction_band_eV": 0.05, "kind": "shallow donor"}]}, "ground_state": {"method": "r²SCAN", "program": "our DFT code", "energy_above_hull_meV_per_atom": 0, "magnetic_order": "none"}, "notes_on_the_results": {"notes": ["VASP then ran HSE06 on two of the defect's structures and on the perfect cell, with the atoms held. Those are the states that were stable in r²SCAN or might become so, and the hybrid hasn't tested any other charge. The valence-band top is the perfect cell's highest level, moved by r²SCAN's step from its k-point to the true top, and the gap of 2.5 eV is HSE06's by our DFT code.", "As the Fermi level rises through the gap, the defect's charge goes from +1 to 0. (+1/0) is shallow: no deeper state of its electron was found, and a hydrogen-like model with a calculated band mass of 0.33 free-electron masses binds it by roughly 0.046 eV. No negative state was found to be stable in the gap.", "Counting from the valence-band top, the study from r²SCAN's energies, in the same gap, has (+1/0) shallow, about 0.046 eV from the conduction-band bottom by a hydrogen-like model.", "At a charge of +1, it has 4 Al at 1.96 Å, where C had 4 Al at 1.95 Å.", "In HSE06 some of the charge is in a band at a charge of 0, so that state is left out.", "At a charge of −1 the extra electrons spread widely from each of the search's usual starting structures that settled in PBEsol, whose conduction band lies too low. So four distorted starting structures were relaxed again at a k-point where that band lies 0.71 eV higher. None gave a settled structure with those electrons localised in the gap. A DX centre isn't ruled out.", "These further numbers aren't settled. A state at a charge of 0 isn't counted, since some of the charge is in a band. If it is counted, then by HSE06's own states, at +1 and 0, (+1/0) lies 0.30 eV inside the conduction band. The energy of so spread an electron depends on the cell. At its one k-point, the perfect crystal's lowest empty level lies 0.66 eV above the conduction-band bottom, and the electron gains up to 0.13 eV by exchange with itself.", "A shallow level's depth isn't the hybrid's own, since the model takes its mass and permittivity from the study in r²SCAN. HSE06 often makes so wide a gap too narrow, by a few tenths of an eV or, in the widest, by over 2 eV, so levels may lie further from one edge or both than is given, and one just inside the true gap may be missed."]}, "run_times": {"this_property": ["Our DFT code, r²SCAN single point (8 atoms, 75 k-points): 3 s on 4 vCPUs (AMD EPYC 9R45).", "Our DFT code, HSE06 single point with band energies (8 atoms, 75 k-points, bands at 2 k-points): 16 s on 16 vCPUs (Intel Xeon).", "Our DFT code, r²SCAN single point with band energies (8 atoms, 147 k-points, bands at 4 k-points): 3 s on 4 vCPUs (AMD EPYC 9R45).", "Our DFT code, r²SCAN DFPT Γ-point phonons, permittivity and Born charges with their ground state (8 atoms, 128 k-points, further k-points of its own for the field's response): 12 s on 16 vCPUs (Intel Xeon).", "pydefect, finite-size charge corrections, 10 runs: 2 to 3 s each on 4 vCPUs, summing to 25 s.", "Its runs, timed or not, include those on the perfect crystal, and the semilocal search for the defect's structures."]}}